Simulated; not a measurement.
{"formula": "ThNiIn", "space_group": "P-62m", "property": "electron–phonon coupling and superconductivity", "method": {"name": "Harmonic phonons and their coupling to the electrons by linear response in PBEsol, with spin–orbit coupling, and then the isotropic Eliashberg equations, with an assumed μ* of 0.13, the conventional value (arXiv:cond-mat/9604124), which we take at the phonons' root mean square energy", "program": "dft", "known_error": "In our tests on 11 heavy superconductors it gave 0.4 to 3.4 times the measured transition temperatures, and typically 0.8 times."}, "notes": ["The mesh of phonons stands for a supercell 12 Å wide. The electrons' smearing of 0.4 eV, with which the phonons were calculated, can hide a weak charge-density wave. For the sums over the Fermi surface, the phonons and their coupling were interpolated onto a much denser mesh.", "In our test, V and two compounds of Ni got three to five times their measured transitions, and other crystals that are rich in V, Cr or Ni may too.", "A transition temperature of zero means that none was found down to 0.1 K.", "Our own script gets the gap at 0 K, which is Δ and not 2Δ, from the isotropic transition by Mitrović's fit, the coherence length from that gap, and the penetration depth from λ and the plasma energy, as means over directions for a crystal without defects.", "It's in PBEsol since we don't run r²SCAN's linear response with spin–orbit coupling."], "caution": "Some of these results are doubtful; see the notes after them.", "values": {"electron_phonon_coupling_lambda": 0.41, "lambda_by_the_element_that_moves": {"Th": 0.21, "Ni": 0.1, "In": 0.1}, "three_lowest_branches_share_of_lambda_percent": 31, "most_strongly_coupled_share_of_the_zone_that_gives_half_of_lambda_percent": 37, "superconducting_temperature_K": 0.21, "superconducting_temperature_at_other_mu_star_K": {"0.10": 0.48, "0.16": 0}, "superconducting_temperature_anisotropic_K": 0.3, "superconducting_temperature_by_mcmillans_formula_K": 0.25, "superconducting_temperature_by_allen_and_dynes_formula_K": 0.25, "superconducting_gap_meV": 0.032, "london_penetration_depth_nm": 87, "coherence_length_nm": 1500, "sommerfeld_coefficient_with_phonon_enhancement_mJ_per_K2_per_mol_of_formula_units": 5.8, "states_of_both_spins_at_fermi_level_per_eV_per_atom": 0.58, "plasma_energy_eV": 2.7, "root_mean_square_fermi_speed_1e6_m_per_s": 0.32, "coupling_weighted_logarithmic_mean_phonon_energy_meV": 9.7, "coupling_weighted_root_mean_square_phonon_energy_meV": 12, "lambda_times_mean_square_phonon_energy_meV2": 56, "phonon_energy_below_which_half_of_lambda_lies_meV": 10, "highest_phonon_energy_meV": 28}, "structure": {"cell": {"a": 7.325, "c": 4.15}, "sites": [["Th", "3f", 0.4182, 0, 0], ["Ni", "1a", 0, 0, 0], ["Ni", "2d", "1/3", "2/3", 0.5], ["In", "3g", 0.7577, 0, 0.5]], "relaxed_in": "r²SCAN", "starting_structure": "a calculated one from the Materials Project"}, "ground_state": {"method": "r²SCAN", "program": "dft", "energy_above_hull_meV_per_atom": 0, "magnetic_order": "none"}, "notes_on_the_results": {"notes": ["The values aren't for the structure given, but for the one to which it relaxes again in PBEsol without spin–orbit coupling, where its volume is 3.1% smaller.", "The anisotropic transition temperature is from equations that let the gap vary over the Fermi surface, and follow the density of states away from the Fermi level. At a quarter of that temperature, the middle 90% of the states at the Fermi level have gaps of 0.026 to 0.057 meV, a spread of 74% of their mean. With a transition under 1 K, that spread is unsure, and isn't among the values.", "With an eighth of the points on the mesh for the Fermi surface, λ comes out 2% lower, and the transition within 0.1 K. The full mesh's density of states is within 3% of the converged one. The phonons' own mesh wasn't refined. At q = (0, 0, 0.5) and q = (0.5, 0, 0.5) in the reciprocal axes of the cell that is given, where a distortion would double the primitive cell, the phonons are merely interpolated, so an instability there could be missed."]}, "run_times": {"this_property": ["PBEsol single point, 2 runs (9 atoms): 8 s (96 k-points) and 22 s (588 k-points) on 4 vCPUs (Intel Xeon).", "PBEsol relaxation (9 atoms, 225 k-points, 5 steps): 32 s on 4 vCPUs (Intel Xeon).", "PBEsol+SOC DFPT electron–phonon coupling with its ground state, Boltzmann resistivity and Eliashberg equations (9 atoms, 324 k-points, 12-point q-mesh, 6,144-point fine k- and q-mesh): 51 min on 60 vCPUs (Intel Xeon).", "Together these used 51 vCPU-hours."]}}